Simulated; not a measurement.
{"formula": "Ni5Pt4Au", "space_group": "P4/mmm", "property": "Mössbauer parameters", "of": {"nucleus": "197Au"}, "method": {"name": "r²SCAN", "program": "dft", "known_error": "Those of linear gold(I) were 11 to 38% too small, and those of square-planar gold(III) up to 1.9 mm/s off, most of all where the measured one is near zero. These runs use the DFT code's usual PAW data, as the ground state did."}, "notes": ["The hyperfine field rests on the calculated magnetic order, leaves out its orbital and dipolar parts, which can be as large, and isn't given as a value. It has hardly been tested at this nucleus, and may be several times off.", "Spin–orbit coupling is left out, which can move the gradients at and beside Pt and Au. In our tests it moved some heavy elements' by next to nothing, and Bi's in Bi₂Se₃ by over half.", "The gradients are those of the magnetic state, whose order, uneven filling of the orbitals or slight distortion can give a site a gradient or an asymmetry that the structure's symmetry forbids.", "The remaining notes are on the crystal's structure and ground state.", "r²SCAN can give a metal moments that are too large, or that the real one lacks, and can choose the wrong order."], "caution": "The crystal's structure or ground state is in some doubt; see the notes after the results.", "structure": {"cell": {"a": 2.724, "c": 17.915}, "sites": [["Ni", "1a", 0, 0, 0], ["Ni", "2g", 0, 0, 0.1982], ["Ni", "2g", 0, 0, 0.3945], ["Pt", "2h", 0.5, 0.5, 0.099], ["Pt", "2h", 0.5, 0.5, 0.297], ["Au", "1d", 0.5, 0.5, 0.5]], "relaxed_in": "r²SCAN", "starting_structure": "a calculated one from the Alexandria database"}, "values": {"sites": {"Au": {"isomer_shift_mm_per_s": null, "quadrupole_splitting_mm_per_s": 0.72, "Vzz_1e21_V_per_m2": 6.83, "asymmetry": 0, "Vzz_axis": "along c", "contact_hyperfine_field_T": null}}}, "ground_state": {"method": "r²SCAN", "program": "dft", "energy_above_hull_meV_per_atom": 32, "magnetic_order": "ferromagnetic", "kind_of_order_is_decided_in_this_method": false}, "notes_on_the_results": {"notes": ["The parameters are for atoms at rest. Velocities are for the γ ray of 77.3 keV. The splitting has the sign of eQVzz, for the ground level's tabulated quadrupole moment Q of +547 mb (Stone, IAEA, INDC(NDS)-0833, 2021).", "At Au the isomer shift comes out as +1.77 mm/s.", "At Au the calculation gives a contact hyperfine field of −49.3 T, counted as positive along the crystal's net spin moment.", "By Löwdin's projections in the DFT code, Au's d orbitals hold 9.70 electrons, and dxy + dx²−y² − (dxz + dyz)/2 − dz² is 0.00, with z along the axis of Vzz. These counts move charge from anions to cations, so they compare only between sites with like neighbours, and to about 0.03 electron. A positive imbalance makes Vzz more positive, but uneven p orbitals, which aren't counted, often outweigh it.", "The isomer shift is against a source in Pt, from the density at the nucleus by a straight line that is fitted to the measured shifts of 12 sites. It misses those by nearly a fifth of their range, so the shift isn't given as a value.", "The remaining notes are on the crystal's structure and ground state.", "The magnetic order is undecided, since the lowest states are too close to rank with confidence."]}, "run_times": {"this_property": ["r²SCAN single point with electric field gradients (10 atoms, 2,904 k-points, spin-polarised): 74 s on 16 vCPUs (Intel Xeon).", "r²SCAN single point with electric field gradients on a coarser k-mesh as a check (10 atoms, 1,444 k-points, spin-polarised): 8.9 min on 4 vCPUs (Intel Xeon).", "r²SCAN single point (10 atoms, 676 k-points, spin-polarised): 2.5 min on 4 vCPUs (AMD EPYC).", "Together these used 66 vCPU-minutes."]}}